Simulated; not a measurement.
{"formula": "BaFe2IrO6(O2)", "space_group": "C2/m", "property": "band gap", "method": {"name": "HSE06, without phonons or spin–orbit coupling", "program": "dft", "known_error": "In our tests on 44 magnetic insulators of 3d metals, HSE06 missed the measured gap, mostly an edge of absorption, by 0.7 eV on average, and was usually too wide."}, "notes": ["Whether the gap is direct is judged in the zone of the magnetic cell, which is twice as large as the crystal's primitive cell and folds its bands.", "HSE06 with spin–orbit coupling isn't set up here for magnets.", "Spin–orbit coupling, which is left out, may change this gap.", "An atomic sphere holds only a third to three quarters of a 4d or 5d ion's spin.", "The remaining notes are on the crystal's structure and ground state.", "The ground state's two gaps alone don't show whether spin–orbit coupling has inverted the bands.", "The magnetic orders were compared without spin–orbit coupling, which is strong on Ir, and can change which is lowest.", "r²SCAN+U can choose the wrong magnetic order, or give one to a crystal that really has none."], "caution": "Some of these results are doubtful; see the notes after them.", "values": {"band_gap_eV": 0.84, "gap_type": "direct", "least_direct_gap_eV": 0.84, "band_gap_with_spin_orbit_eV": null, "sizes_of_the_largest_moments_within_atomic_spheres_μB": {"Fe": 3.81, "Ir": 1.09, "O": 0.1}}, "structure": {"cell": {"a": 6.614, "b": 6.36, "c": 7.417, "beta": 91.72}, "sites": [["Ba", "2a", 0, 0, 0], ["Fe", "4i", 0.4813, 0, 0.6893], ["Ir", "2c", 0, 0, 0.5], ["O", "4i", 0.2901, 0, 0.4925], ["O", "4i", 0.4043, 0, 0.9486], ["O", "8j", 0.0147, 0.203, 0.6918]], "relaxed_in": "r²SCAN+U (U = 2.5 eV on Fe)", "starting_structure": "a calculated one from the Alexandria database"}, "ground_state": {"method": "r²SCAN+U", "program": "dft", "energy_above_hull_meV_per_atom": 153, "band_gap_eV": 0.0, "band_gap_with_spin_orbit_eV": 0.3, "magnetic_order": "antiferromagnetic"}, "notes_on_the_results": {"notes": ["HSE06 can hold up moments and open a false gap in a compound of a 4d or 5d metal that is really a metal, as many ruthenates and molybdates are.", "The structure was relaxed as a metal's, since r²SCAN+U leaves it no gap.", "The remaining notes are on the crystal's structure and ground state.", "The crystal comes out as a metal with its U, which suits insulators: a U favours moments, and an order of charges or orbitals that would open a gap can be missed."]}, "run_times": {"this_property": ["HSE06 single point with band energies, 2 runs (24 atoms, 50 k-points, spin-polarised): 1.8 min (bands at 5 k-points) and 2.0 min (bands at 9 k-points) on 16 vCPUs (AMD EPYC).", "HSE06 single point with band energies (24 atoms, 50 k-points, bands at 9 k-points, spin-polarised): 80 s on 32 vCPUs (AMD EPYC).", "PBEsol+U single point, 6 runs (24 atoms, 15 k-points, spin-polarised): 10 to 13 s each on 4 vCPUs (AMD EPYC), summing to 69 s.", "PBEsol+U search for the lowest filling of the orbitals (24 atoms, 15 k-points, spin-polarised, light settings): 11 s on 4 vCPUs (AMD EPYC).", "Together these used 1.8 vCPU-hours."]}}